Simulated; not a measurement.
{"formula": "K2CeScSe4", "space_group": "P2/m", "property": "effective masses", "method": {"name": "r²SCAN+rVV10 without spin–orbit coupling or phonons, as the bare bands' conductivity masses, averaged over each edge's carriers at 300 K", "program": "The DFT code and BoltzTraP2 26.3.1", "known_error": "We have no test on magnets or on bands as narrow as its holes', whose masses depend strongly on the functional, and whose real carriers often hop as small polarons."}, "notes": ["A carrier's mass is the harmonic mean over directions.", "The distance to the next band is the least at one k-point, among the states within 0.1 eV of the edge.", "A density-of-states mass is that of one band with both spins which would hold as many carriers.", "The moments are held in their order, which a real crystal may have lost at 300 K. Another order, even of nearly the same energy, can halve or double a heavy mass.", "Values are capped at 50 mₑ. A heavier mass is only rough, and the interpolation's noise can make it far too light.", "Coordinates of k are in the reciprocal axes of the conventional cell.", "The remaining notes are on the crystal's structure and ground state.", "r²SCAN leaves the 4f electron of trivalent Ce at the Fermi level, which can make an insulator a metal. A partly filled 4f shell has several states in r²SCAN, and a calculation can end in one that is up to 0.1 eV per atom above the lowest.", "Beside the open 4f shell of trivalent Ce, Eu or Yb, the gap in r²SCAN+rVV10 usually opens at the 4f levels, and was 4 to 8 times too narrow in our tests on five oxides.", "r²SCAN+rVV10 can choose the wrong magnetic order, or give one to a crystal that really has none."], "caution": "Some of these results are doubtful; see the notes after them.", "values": {"electron_mass_mₑ": 0.85, "electron_masses_by_direction_mₑ": {"along b": 0.65, "at 5° from a": 0.82, "at 5° from the normal to the ab plane": 1.3}, "electron_density_of_states_mass_mₑ": 0.83, "effective_density_of_conduction_states_at_300_K_per_cm3": 1.9e+19, "conduction_bottom_at": "zone-boundary point k = (0.5, 0.5, −0.5)", "distance_to_the_next_conduction_band_of_its_spin_eV": 0.1, "distance_to_the_conduction_bottom_of_the_other_spin_eV": 0.05, "hole_mass_mₑ": "over 50", "hole_masses_by_direction_mₑ": {"along b": 18, "at 13° from c": "over 50", "at 13° from the normal to the bc plane": "over 50"}, "hole_density_of_states_mass_mₑ": 14, "effective_density_of_valence_states_at_300_K_per_cm3": 1.4e+21, "valence_top_at": "zone-boundary point k = (0, 0.5, 0)", "distance_to_the_next_valence_band_of_its_spin_eV": 1.46, "distance_to_the_valence_top_of_the_other_spin_eV": 1.47}, "structure": {"cell": {"a": 7.243, "b": 4.174, "c": 7.91, "beta": 107.63}, "sites": [["K", "1a", 0, 0, 0], ["K", "1e", 0.5, 0.5, 0], ["Ce", "1f", 0, 0.5, 0.5], ["Sc", "1g", 0.5, 0, 0.5], ["Se", "2m", 0.2567, 0, 0.7092], ["Se", "2n", 0.2841, 0.5, 0.2994]], "relaxed_in": "r²SCAN+rVV10", "starting_structure": "a calculated one from the Alexandria database"}, "ground_state": {"method": "r²SCAN+rVV10", "program": "dft", "energy_above_hull_meV_per_atom": 30, "magnetic_order": "ferromagnetic", "kind_of_order_is_decided_in_this_method": false}, "notes_on_the_results": {"notes": ["The valence band comes within 0.02 eV of its top at the zone-boundary point k = (0.5, 0.5, −0.5) too.", "Holes, whose edge lies at the zone-boundary point k = (0, 0.5, 0): 17.9 mₑ along b, 840 at 13° from c and 1400 at 13° from the normal to the bc plane, with a harmonic mean of 52. Their band comes within 0.02 eV of that edge at the zone-boundary point k = (0.5, 0.5, −0.5), where the gap counts as direct. Their density-of-states mass, that of one band with both spins which would hold as many carriers as all their valleys do, is 14.4 mₑ. At the edge's own wavevector, the next band of its spin lies 2.08 eV lower. Among the states within 0.1 eV of the edge, that vertical distance falls to about 1.46 eV. The other spin's edge lies about 1.47 eV lower.", "HSE06 puts the valence top at Γ, so the holes' masses may differ from these.", "The gap of these bands, 0.51 eV, is well under HSE06's, 2.49, so their edges may be other states than the real ones, or have other shapes.", "The conduction band may be cerium's 4f, which r²SCAN misplaces.", "The remaining notes are on the crystal's structure and ground state.", "The magnetic order is undecided, since the lowest states are too close to rank with confidence.", "The gap depends on the order: in r²SCAN+rVV10 and on the same k-points, another state, with opposed spins and no net moment, has a gap that is 0.06 eV wider."]}, "run_times": {"this_property": ["r²SCAN+rVV10 single point with band energies, 5 runs (8 atoms, 180 k-points, spin-polarised): from 64 s (bands at 74 k-points) to 2.5 min (bands at 298 k-points) on 16 vCPUs (Intel Xeon), summing to 7.9 min.", "BoltzTraP2, band interpolation and Boltzmann transport (8 atoms, 5 bands, 586 irreducible k-points): 6 s on 4 vCPUs (AMD EPYC).", "Together these used 2.1 vCPU-hours."]}}